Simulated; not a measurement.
{"subject": "Segregation of C to the coincidence interface of Rh(111) with TiN(001)", "series": ["Guests at the coincidence interface of Rh(111) with TiN(001), in which the guest changes", "C at the interfaces of Rh (fcc), in which the other material or the faces that meet changes"], "method": "Plane-wave PAW r²SCAN, at a cutoff of 510 eV, with no spin–orbit coupling, zero-point energy or entropy. The periodic cell has 184 sites and one guest for every 1.00 nm² of the interface, 9.7 Å from its images. Its size is fixed, and its second interface, whose atoms are held, is 13.3 Å away across the Rh. The learned potential PET-MAD proposed forms at the interface from 272 starts. r²SCAN relaxed 20 of those forms, mostly the likeliest to be lowest. The perfect crystal, in a cell of 108 sites, was searched likewise. The starts had the guest both on sites and in holes, and an atom that it replaces goes to the perfect crystal. One of the forms at the interface came instead from our search for this guest's hops. A guest beside a vacancy wasn't tried, and a large one may lie lower there. Nor was it tried on the sites of the TiN or inside that, where it may lie lower. Relaxations ran to 0.015 eV/Å, looser than the program's default, on 4 k-points with a Gaussian smearing of 0.25 eV. Each energy is a single point on 25 k-points, at a smearing of 0.15 eV, with a search for lower electronic states, extrapolated to no smearing. In those the program solves a few k-points and interpolates to the rest, which isn't its default, and the search's trials take a coarser mesh. The other cells' meshes are about as dense. The other methods are such single points on r²SCAN's lowest structures, scaled to their own volume of Rh: PBEsol (480 eV, lengths × 0.9943) and RPBE (480 eV, lengths × 1.0142). Neighbours are an element's atoms up to 1.25 times as far as its nearest. A segregation energy is a form's energy less that of the guest's lowest form in the perfect crystal, so a negative one means that the interface binds it. Whether the guest would dissolve or precipitate isn't tested.", "known_errors": "In our tests on 6 cases at interfaces, twice the area moved the lowest segregation energy by 0.04 eV on average (8% of the mean size, and at most 0.11 eV), and the change in the work of separation by 0.07 eV on average (8% of the mean size, and at most 0.18 eV). Harder searches on other potentials found a form over 0.05 eV lower, in the bulk or at the interface, in none of 20 random cases, and on the faces in 4 of 20. None of those tests had a compound wire or SiO2. ", "lab_check": "Too few measurements could be compared to pass or fail our segregation energies at interfaces. Against the only one, a loosely measured enthalpy at Al's interface with Al₂O₃, r²SCAN bound the guest too weakly, by 57% of the measured size.", "clean_interface": {"method": "r²SCAN", "surface_cells_of_wire_and_partner": [16, 11], "angle_between_their_shortest_lattice_vectors_deg": 4.3, "wire_strain_percent": 0, "partner_principal_strains_percent": [2.4, -0.8], "wire_thickness_A": 13.3, "partner_thickness_A": 8.7, "wire_atoms_in_a_full_layer": 16, "wire_atoms_added_at_the_interface": 0, "wires_outer_layers": [{"atoms": 16, "spacing_from_the_partners_first_layer_A": 2.33}], "pairs_across_the_interface": {"Rh-N": {"shortest_A": 2.12, "within_2.56_A": {"pairs_per_nm2": 5.0, "mean_A": 2.19}}, "Rh-Ti": {"shortest_A": 2.45, "within_3.62_A": {"pairs_per_nm2": 45.0, "mean_A": 2.95}}}, "work_of_separation_J_m2": 2.17, "work_of_parting_one_layer_within_the_wire_J_m2": 3.82, "found_by": "learned potentials' searches over translations and the number of the wire's atoms, with the lowest forms relaxed in r²SCAN. The orientation and termination were chosen, and the interface was kept sharp."}, "in_the_perfect_crystal": [{"form": "interstitial", "r²SCAN": {"nearest_site_of_the_clean_cell_A": 1.9, "guest_to_neighbours_A": {"Rh": [2.0, 2.0, 2.0, 2.0, 2.0, 2.0]}, "guest_Voronoi_volume_A3": 8.0, "largest_move_of_the_host_A": 0.1, "guest_Bader_charge_e": -0.59}}, {"form": "off its site, with one Rh site left empty 1.9 Å away", "r²SCAN": {"site_without_the_guest": {"neighbours": "12 Rh at a mean 2.69 Å", "Voronoi_volume_A3": 13.7}, "guest_off_that_site_A": 1.86, "guest_to_neighbours_A": {"Rh": [1.96, 1.96, 1.96, 1.96, 2.0]}, "guest_Voronoi_volume_A3": 10.8, "largest_move_of_the_host_A": 0.08, "guest_Bader_charge_e": -0.52, "above_the_lowest_eV": 1.32}}], "at_the_interface": [{"form": "interstitial, on the plane", "such_places_per_nm2": 1.0, "r²SCAN": {"nearest_site_of_the_clean_cell_A": 1.36, "guest_to_neighbours_A": {"N": [1.35]}, "guest_Voronoi_volume_A3": 8.2, "largest_move_of_the_host_A": 0.17, "guest_Bader_charge_e": 0.03, "segregation_energy_eV": -0.66}}, {"form": "interstitial, on the plane", "such_places_per_nm2": 1.0, "r²SCAN": {"nearest_site_of_the_clean_cell_A": 1.38, "guest_to_neighbours_A": {"N": [1.35]}, "guest_Voronoi_volume_A3": 8.1, "largest_move_of_the_host_A": 0.18, "guest_Bader_charge_e": 0.0, "segregation_energy_eV": -0.59}}, {"form": "interstitial, on the plane", "such_places_per_nm2": 1.0, "r²SCAN": {"nearest_site_of_the_clean_cell_A": 1.34, "guest_to_neighbours_A": {"N": [1.35]}, "guest_Voronoi_volume_A3": 8.2, "largest_move_of_the_host_A": 0.2, "guest_Bader_charge_e": 0.02, "segregation_energy_eV": -0.53}}, {"form": "interstitial, on the plane", "such_places_per_nm2": 1.0, "r²SCAN": {"nearest_site_of_the_clean_cell_A": 1.38, "guest_to_neighbours_A": {"N": [1.35]}, "guest_Voronoi_volume_A3": 8.2, "largest_move_of_the_host_A": 0.24, "guest_Bader_charge_e": 0.01, "segregation_energy_eV": -0.52}}, {"form": "interstitial, 2.1 Å from the plane", "such_places_per_nm2": 1.0, "r²SCAN": {"nearest_site_of_the_clean_cell_A": 1.84, "guest_to_neighbours_A": {"Rh": [1.98, 2.02, 2.04, 2.04, 2.05, 2.06]}, "guest_Voronoi_volume_A3": 8.4, "largest_move_of_the_host_A": 0.14, "guest_Bader_charge_e": -0.62, "segregation_energy_eV": -0.49}}, {"form": "interstitial, on the plane", "such_places_per_nm2": 1.0, "r²SCAN": {"nearest_site_of_the_clean_cell_A": 1.36, "guest_to_neighbours_A": {"N": [1.35]}, "guest_Voronoi_volume_A3": 8.3, "largest_move_of_the_host_A": 0.28, "guest_Bader_charge_e": 0.03, "segregation_energy_eV": -0.48}}, {"form": "interstitial, on the plane", "such_places_per_nm2": 1.0, "r²SCAN": {"nearest_site_of_the_clean_cell_A": 1.37, "guest_to_neighbours_A": {"N": [1.36]}, "guest_Voronoi_volume_A3": 8.1, "largest_move_of_the_host_A": 0.21, "guest_Bader_charge_e": -0.02, "segregation_energy_eV": -0.44}}, {"form": "interstitial, 2.2 Å from the plane", "such_places_per_nm2": 1.0, "r²SCAN": {"nearest_site_of_the_clean_cell_A": 1.81, "guest_to_neighbours_A": {"Rh": [1.98, 1.99, 2.02, 2.03, 2.05, 2.06]}, "guest_Voronoi_volume_A3": 8.3, "largest_move_of_the_host_A": 0.22, "guest_Bader_charge_e": -0.6, "segregation_energy_eV": -0.44}}, {"form": "interstitial, 2.2 Å from the plane", "such_places_per_nm2": 1.0, "r²SCAN": {"nearest_site_of_the_clean_cell_A": 1.85, "guest_to_neighbours_A": {"Rh": [1.98, 2.0, 2.0, 2.05, 2.07, 2.07]}, "guest_Voronoi_volume_A3": 8.4, "largest_move_of_the_host_A": 0.17, "guest_Bader_charge_e": -0.61, "segregation_energy_eV": -0.41}}, {"form": "interstitial, 2.2 Å from the plane", "such_places_per_nm2": 1.0, "r²SCAN": {"nearest_site_of_the_clean_cell_A": 1.86, "guest_to_neighbours_A": {"Rh": [1.98, 2.0, 2.0, 2.0, 2.04, 2.05]}, "guest_Voronoi_volume_A3": 8.1, "largest_move_of_the_host_A": 0.15, "guest_Bader_charge_e": -0.6, "segregation_energy_eV": -0.4}}, {"form": "interstitial, 2.2 Å from the plane", "such_places_per_nm2": 1.0, "r²SCAN": {"nearest_site_of_the_clean_cell_A": 1.84, "guest_to_neighbours_A": {"Rh": [1.96, 2.0, 2.03, 2.04, 2.05, 2.07]}, "guest_Voronoi_volume_A3": 8.3, "largest_move_of_the_host_A": 0.13, "guest_Bader_charge_e": -0.61, "segregation_energy_eV": -0.38}}, {"form": "interstitial, 2.2 Å from the plane", "such_places_per_nm2": 1.0, "r²SCAN": {"nearest_site_of_the_clean_cell_A": 1.82, "guest_to_neighbours_A": {"Rh": [1.96, 1.99, 2.0, 2.04, 2.05, 2.09]}, "guest_Voronoi_volume_A3": 8.3, "largest_move_of_the_host_A": 0.17, "guest_Bader_charge_e": -0.6, "segregation_energy_eV": -0.35}}, {"form": "interstitial, 2.2 Å from the plane", "such_places_per_nm2": 1.0, "r²SCAN": {"nearest_site_of_the_clean_cell_A": 1.85, "guest_to_neighbours_A": {"Rh": [1.99, 1.99, 1.99, 2.02, 2.03, 2.06]}, "guest_Voronoi_volume_A3": 8.2, "largest_move_of_the_host_A": 0.16, "guest_Bader_charge_e": -0.6, "segregation_energy_eV": -0.33}}, {"form": "interstitial, 2.3 Å from the plane", "such_places_per_nm2": 1.0, "r²SCAN": {"nearest_site_of_the_clean_cell_A": 1.81, "guest_to_neighbours_A": {"Rh": [1.97, 1.98, 2.0, 2.03, 2.03, 2.08]}, "guest_Voronoi_volume_A3": 8.2, "largest_move_of_the_host_A": 0.19, "guest_Bader_charge_e": -0.59, "segregation_energy_eV": -0.21}}, {"form": "interstitial, on the plane", "such_places_per_nm2": 1.0, "r²SCAN": {"nearest_site_of_the_clean_cell_A": 1.4, "guest_to_neighbours_A": {"N": [1.35]}, "guest_Voronoi_volume_A3": 8.4, "largest_move_of_the_host_A": 0.27, "guest_Bader_charge_e": 0.0, "segregation_energy_eV": -0.19}}, {"form": "interstitial, 2.3 Å from the plane", "such_places_per_nm2": 1.0, "r²SCAN": {"nearest_site_of_the_clean_cell_A": 1.76, "guest_to_neighbours_A": {"Rh": [1.98, 1.98, 1.98, 2.01, 2.03, 2.09]}, "guest_Voronoi_volume_A3": 8.1, "largest_move_of_the_host_A": 0.23, "guest_Bader_charge_e": -0.58, "segregation_energy_eV": -0.16}}, {"form": "interstitial, 2.4 Å from the plane", "such_places_per_nm2": 1.0, "r²SCAN": {"nearest_site_of_the_clean_cell_A": 1.78, "guest_to_neighbours_A": {"Rh": [1.97, 1.99, 2.0, 2.0, 2.0, 2.01]}, "guest_Voronoi_volume_A3": 8.0, "largest_move_of_the_host_A": 0.21, "guest_Bader_charge_e": -0.59, "segregation_energy_eV": -0.12}}, {"form": "interstitial, 2.2 Å from the plane", "such_places_per_nm2": 1.0, "r²SCAN": {"nearest_site_of_the_clean_cell_A": 1.68, "guest_to_neighbours_A": {"Rh": [1.97, 2.0, 2.0, 2.02, 2.06, 2.08]}, "guest_Voronoi_volume_A3": 8.3, "largest_move_of_the_host_A": 0.41, "guest_Bader_charge_e": -0.6, "segregation_energy_eV": -0.09}}], "lowest_form": {"segregation_energy_eV": {"r²SCAN": -0.66, "PBEsol": -0.83, "RPBE": -0.66}, "agreement": "The methods agree on the sign. In r²SCAN, PBEsol and RPBE the interface binds the guest. They span 0.17 eV, or 20% of the largest."}, "cohesion": {"method": "The cell is parted between its two materials by 13 Å of vacuum, with a dipole correction, and relaxed. The change in the work of separation is the guest's energy on the faces less that in its lowest form at the interface (Rice and Wang's measure), so a positive one strengthens it and a negative one embrittles it. This is ideal brittle parting, with no plasticity, and it matters only as far as the guest gathers there. r²SCAN relaxed 6 of the potential's forms on the faces. The two materials stay joined at the cell's second interface.", "lab_check": "This sort missed its lab check, of the sign of a guest's effect on adhesion. With the guest in the lowest form that counted on either face, r²SCAN (in some cases r²SCAN+rVV10) had the right sign in 12 of 13 cases where it lowers a measured adhesion, and in 6 of 11 where it raises one (3 of 11 before we found values on oxides' faces unsound, and stopped counting them). With the guest kept on the wire's face those were 9 of 13 and 9 of 11. Most of the measurements are loose, and a bare face can be far more reactive than a real one.", "doubts": ["Some of these results are doubtful; see the notes after them."], "with_the_guest_on_the_face_of_the_wire": {"form": "added, 1.0 Å beyond the outermost plane of the face of Rh", "r²SCAN": {"guest_to_neighbours_A": {"Rh": [1.88, 1.88, 1.88]}, "largest_move_of_the_host_A": 0.12, "guest_Bader_charge_e": -0.42, "change_in_work_function_eV": 0.12, "segregation_energy_eV": -0.79}, "change_in_work_of_separation_eV_per_guest": {"r²SCAN": -0.12, "PBEsol": 0.14, "RPBE": 0.0}, "at_this_coverage": {"r²SCAN": {"J_m2": -0.02, "percent_of_the_clean_work": -0.9}}, "agreement": "The methods disagree on the sign. In r²SCAN it lowers the work of separation of the interface. In PBEsol it raises the work of separation of the interface. In RPBE the value is within 0.05 eV of zero. They span 0.26 eV, or 186% of the largest."}, "with_the_guest_on_the_face_of_the_other_material": {"form": "added, 1.1 Å beyond the outermost plane of the face of TiN", "r²SCAN": {"guest_to_neighbours_A": {"N": [1.3]}, "largest_move_of_the_host_A": 0.18, "guest_Bader_charge_e": -0.04, "change_in_work_function_eV": 0.62, "segregation_energy_eV": 1.32}, "change_in_work_of_separation_eV_per_guest": {"r²SCAN": 1.99, "PBEsol": 2.33, "RPBE": 2.03}, "at_this_coverage": {"r²SCAN": {"J_m2": 0.32, "percent_of_the_clean_work": 14.7}}, "agreement": "The methods agree on the sign. In r²SCAN, PBEsol and RPBE it raises the work of this parting, which isn't the easiest. They span 0.34 eV, or 15% of the largest."}, "notes_on_the_results": {"doubts": ["In r²SCAN, on the faces, the cell without the guest is magnetic, which may be an artefact."]}}, "structure": {"about": "The lowest form at the interface, relaxed in r²SCAN, in Å, from the guest outwards. The interface is normal to z.", "cell": [[-2.687, 9.309, 0.0], [-10.749, 0.0, 0.0], [0.408, 1.382, 21.998]], "atoms": "C 0.00 0.00 0.00; N 0.12 0.04 1.34; Rh 1.31 0.82 -1.23; Rh -0.07 -1.55 -1.26; Rh -1.41 0.79 -1.22; Ti -2.06 0.55 1.23; Ti -0.16 -2.23 1.18; Ti 0.55 2.28 1.04; Ti 2.35 -0.32 1.08; N -2.33 -1.61 1.23; Rh 2.63 -1.55 -1.20; Rh -2.76 -1.56 -0.89; N -1.57 2.58 1.35; Ti 0.14 0.05 3.36; N 1.85 -2.48 1.32; Rh -0.11 3.16 -1.26; N 2.58 1.77 1.38; Rh 1.27 -0.74 -3.46; Rh -1.43 -0.75 -3.42; Rh -0.08 1.60 -3.46; N -1.96 0.49 3.32; N -0.23 -2.07 3.29; N 0.50 2.18 3.35; N 2.21 -0.36 3.35; Rh 3.89 0.78 -1.21; Rh 2.53 3.11 -1.21; Rh -1.35 -3.89 -0.98; Rh 1.26 -3.85 -1.30; Rh -2.72 3.10 -1.20; Rh -4.13 0.80 -0.89; N -4.04 0.92 1.25; Ti -2.33 -1.62 3.32; N -0.60 -4.18 1.23; Ti -1.57 2.61 3.35; N 4.28 -0.76 1.38; Ti 1.86 -2.49 3.34; N 0.88 4.29 1.36; Ti 2.57 1.77 3.36; Rh 2.63 1.59 -3.44; Rh -0.09 -3.07 -3.45; Rh -2.77 1.58 -3.37; Ti -4.44 -1.21 1.16; Ti -2.71 -3.72 1.20; Ti -1.16 4.63 1.04; Ti -3.66 3.06 1.16; Ti 3.90 -2.84 1.11; Ti 4.65 1.34 1.15; Ti 2.93 3.89 1.14; Rh -2.74 -3.07 -3.19; Rh -4.07 -0.73 -3.24; Rh 3.95 -0.74 -3.40; Rh 2.61 -3.08 -3.45; Rh 1.27 3.90 -3.44; Ti -4.05 0.92 3.38; Ti -0.61 -4.18 3.36; Rh -1.44 3.93 -3.47; N 0.13 0.06 5.47; Ti 4.28 -0.78 3.40; Ti 0.87 4.30 3.36; Rh 5.23 -1.53 -1.18; Rh -0.09 0.04 -5.60; Rh 3.90 -3.87 -1.20; N -4.40 -1.21 3.33; N -2.69 -3.74 3.31; Rh -4.21 -3.82 -0.94; Ti -0.23 -2.07 5.39; Ti -1.96 0.50 5.42; N -3.66 3.03 3.32; N 4.64 1.34 3.34; N -1.21 4.71 3.32; N 2.94 3.88 3.33; N 3.92 -2.90 3.33; Ti 0.51 2.16 5.48; Ti 2.21 -0.37 5.48; N -2.32 -1.62 5.45; Rh 2.63 0.04 -5.58; Rh 1.26 -2.30 -5.60; Rh -1.44 -2.29 -5.57; Rh 1.28 2.36 -5.59; Rh -2.77 0.04 -5.55; Rh -1.44 2.36 -5.60; N -1.58 2.60 5.48; N 1.84 -2.49 5.48; N 2.57 1.74 5.52; Rh -5.52 3.15 -0.88; Rh 3.97 3.94 -3.27; Rh -5.42 1.61 -3.26; Rh -4.11 3.91 -3.30; N -5.73 3.44 1.24; N -4.03 0.92 5.49; N -0.60 -4.17 5.47; N 6.01 -3.34 1.22; Rh 5.30 -3.06 -3.35; N 0.86 4.28 5.51; N 4.28 -0.79 5.53; Ti -2.69 -3.73 5.43; Ti -4.40 -1.21 5.46; Rh -4.08 -2.28 -5.48; Rh 3.98 -2.28 -5.56; Rh 4.00 2.39 -5.53; Ti -3.67 3.06 5.44; Rh -0.09 -4.63 -5.62; Ti -1.21 4.69 5.45; Rh -4.10 2.37 -5.55; Ti 4.64 1.33 5.49; Ti 2.94 3.87 5.48; Ti 3.91 -2.90 5.48; Ti -5.74 3.44 3.36; Ti 0.11 -0.01 7.57; Ti 5.98 -3.33 3.37; Rh -2.74 -4.61 -5.48; N -0.25 -2.06 7.42; Rh -5.42 0.05 -5.50; Rh 2.62 -4.62 -5.60; N -1.96 0.52 7.53; N 0.49 2.12 7.56; Rh 1.25 0.82 -7.75; N 2.18 -0.40 7.59; Rh -0.09 -1.51 -7.79; Rh -1.42 0.82 -7.83; Ti -2.28 -1.60 7.58; Ti -1.60 2.59 7.56; Ti 1.78 -2.51 7.59; Ti 2.54 1.81 7.68; Rh 2.61 -1.51 -7.73; Rh -0.09 3.15 -7.77; Rh -2.75 -1.51 -7.79; Ti -3.99 0.88 7.59; Ti -0.62 -4.11 7.58; N -5.74 3.46 5.48; Rh 4.00 0.82 -7.69; Rh 2.64 3.15 -7.70; Rh 1.26 -3.83 -7.78; N 5.99 -3.32 5.50; Ti 4.26 -0.77 7.66; Ti 0.84 4.32 7.62; Rh -1.41 -3.84 -7.79; Rh -4.08 0.82 -7.78; N -2.67 -3.72 7.55; N -4.37 -1.19 7.58; Rh -2.76 3.14 -7.82; N -3.66 3.08 7.54; N 2.93 3.87 7.52; Rh 5.33 -4.60 -5.52; N -1.21 4.67 7.55; N 4.67 1.35 7.57; N 3.88 -2.92 7.60; Rh 5.35 -1.50 -7.69; Rh 3.97 -3.84 -7.72; Rh -4.07 -3.83 -7.69; Rh 0.38 1.53 9.65; Rh 1.73 -0.84 9.68; Rh -5.41 3.15 -7.73; Rh -0.95 -0.89 9.87; Rh 1.26 -0.72 -9.94; Rh -2.31 1.34 9.70; Ti -5.70 3.42 7.63; Rh -1.40 -0.72 -10.00; Rh -0.07 1.63 -10.00; Rh 2.64 1.59 -9.81; Ti 6.03 -3.34 7.66; Rh 0.41 -3.17 9.86; Rh -0.06 -3.04 -9.98; Rh -3.73 -0.93 9.70; Rh -2.31 -3.26 9.67; Rh -0.96 3.88 9.68; Rh -2.74 1.58 -10.06; Rh 3.07 1.45 10.05; Rh 3.99 -0.73 -9.81; Rh 1.29 3.92 -9.86; Rh 2.61 -3.06 -9.91; Rh 3.14 -3.17 9.74; Rh 1.77 3.78 9.93; Rh -2.77 -3.08 -10.01; Rh -1.40 3.95 -9.99; Rh -4.10 -0.74 -10.01; Rh -3.67 3.67 9.65; Rh 4.41 -0.88 10.06; Rh -5.11 1.43 9.81; Rh -5.42 1.60 -9.92; Rh -4.10 3.90 -10.03; Rh 4.37 3.77 10.01; Rh 5.34 -3.04 -9.82; Rh 5.75 -3.22 10.04; Rh -6.75 3.94 -9.84"}, "run_times": ["relaxations with the learned potential PET-MAD, which propose the guest's sites, 4 runs (108 to 184 atoms): 70 to 1,905 s each on 16 vCPUs (AMD EPYC, Intel Xeon).", "r²SCAN relaxation, 3 runs (108 to 109 atoms): 135 to 249 s each on 8 vCPUs (AMD EPYC).", "r²SCAN single point, with a search for lower electronic states, in the DFT code, 2 runs (108 to 184 atoms): 35 to 170 s each on one H200.", "r²SCAN single point, with a search for lower electronic states, in the DFT code, 9 runs (109 to 185 atoms): 42 to 159 s each on one H100.", "r²SCAN single point, with a search for lower electronic states, in the DFT code, 15 runs (108 to 185 atoms): 549 to 4,166 s each on 16 vCPUs (AMD EPYC, Intel Xeon).", "PBEsol stresses of the perfect crystal, for its lattice, in the DFT code (1 atoms): 6 s on 16 vCPUs (AMD EPYC).", "PBEsol single point, with a search for lower electronic states, in the DFT code, 6 runs (108 to 185 atoms): 25 to 64 s each on one H100.", "RPBE stresses of the perfect crystal, for its lattice, in the DFT code (1 atoms): 5 s on 16 vCPUs (AMD EPYC).", "RPBE single point, with a search for lower electronic states, in the DFT code, 5 runs (109 to 185 atoms): 24 to 54 s each on one H100.", "RPBE single point, with a search for lower electronic states, in the DFT code, 3 runs (108 to 184 atoms): 24 to 46 s each on one H200.", "r²SCAN relaxation, 8 runs (184 to 185 atoms): 230 to 619 s each on 16 vCPUs (AMD EPYC, Intel Xeon).", "r²SCAN relaxation, 21 runs (184 to 185 atoms): 15 to 30 s each on one H100.", "PBEsol single point, with a search for lower electronic states, in the DFT code, 2 runs (184 atoms): 29 to 42 s each on one H200.", "r²SCAN relaxation (184 atoms): 18 s on one H200."]}